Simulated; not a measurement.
{"formula": "TiNi14Sb", "space_group": "P4/mmm", "property": "relaxed structure and formation energy", "method": {"name": "r²SCAN", "program": "dft", "known_error": "On magnetic metals in our tests, it missed measured formation enthalpies by 0.08 eV per atom and volumes by 2% on average. Its competing phases and elements may have used any of our builds. Put on one zero, their energies agreed within 0.13 meV per atom in nine of ten, but about one magnetic run in fifty ended in another state."}, "notes": ["A learned potential took the relaxation's first steps, and DFT finished it. No distortion of lower symmetry was looked for, except any that an order of spins or orbitals brings, so the crystal may be unstable against one.", "The values with spin–orbit coupling rest on a further run, with no atom moved and the spins started along c. All the others leave it out.", "The hull is built from a list of measured and predicted phases of these elements, in the same method. Most of those were relaxed by a learned potential and then loosely by DFT, which in a few left the potential's cell as it was.", "In our tests the cohesive energies of 22 transition metals missed by 0.4 eV per atom on average, and a compound carries its elements' errors in proportion.", "The states at the Fermi level are averaged over about 0.1 eV.", "A label such as Ni1 counts that element's sites, in the structure's order.", "The formation energy is relative to ω-Ti (lower in r²SCAN than its usual form), ferromagnetic fcc Ni and rhombohedral Sb.", "Our list of phases has no other structure of this formula, so none was compared.", "r²SCAN can give a metal moments that are too large, or that the real one lacks, and can choose the wrong order."], "caution": "Some of these results are doubtful; see the notes after them.", "values": {"formation_energy_eV_per_atom": -0.091, "energy_above_hull_meV_per_atom": 57, "cohesive_energy_eV_per_atom": 4.61, "band_gap_eV": 0.0, "states_at_fermi_level_per_eV_per_atom": 1.12, "unenhanced_sommerfeld_coefficient_mJ_per_K2_per_mol_of_atoms": 2.64, "density_g_per_cm3": 9.13, "volume_Å3_per_atom": 11.27, "magnetic_order": "ferromagnetic", "kind_of_order_is_decided_in_this_method": false, "net_moment_μB_per_formula_unit": 6.65, "formation_energy_with_spin_orbit_eV_per_atom": -0.09, "band_gap_with_spin_orbit_eV": 0.0, "states_at_fermi_level_with_spin_orbit_per_eV_per_atom": 1.13, "dimensions_of_bonding": 3, "is_polar": false, "nearest_neighbours_Å": {"Ni–Ni": 2.44, "Ni–Sb": 2.52, "Ti–Ni": 2.52}, "neighbours": {"Ti": "12 Ni (4 at 2.52 and 8 at 2.56 Å) [cuboctahedron]", "Ni1, Ni2 and Ni3": "12 Ni at 2.44 to 2.52 Å [cuboctahedron]", "Ni4": "2 Ti at 2.52 Å, 2 Sb at 2.52 Å and 8 Ni at 2.57 Å [cuboctahedron]", "Ni5": "10 Ni at 2.44 to 2.57 Å, 1 Ti at 2.56 Å and 1 Sb at 2.59 Å [cuboctahedron]", "Sb": "12 Ni (4 at 2.52 and 8 at 2.59 Å) [cuboctahedron]"}, "shortest_distances_of_other_pairs_Å": {"Ti–Sb": 3.57}, "lowest_mixture_of_other_formulas": [{"formula": "Ni", "share_of_atoms": 0.625}, {"formula": "TiNi3", "space_group": "P6_3/mmc", "share_of_atoms": 0.25, "formation_energy_eV_per_atom": -0.465, "structure_is_from": "the Materials Project"}, {"formula": "NiSb", "space_group": "P6_3/mmc", "share_of_atoms": 0.125, "formation_energy_eV_per_atom": -0.255, "structure_is_from": "the Materials Project"}], "energy_above_that_mixture_meV_per_atom": 57}, "structure": {"cell": {"a": 5.044, "c": 7.09}, "sites": [["Ti", "1a", 0, 0, 0], ["Ni", "1b", 0, 0, 0.5], ["Ni", "1d", 0.5, 0.5, 0.5], ["Ni", "2e", 0, 0.5, 0.5], ["Ni", "2f", 0, 0.5, 0], ["Ni", "8r", 0.2465, 0.2465, 0.2617], ["Sb", "1c", 0.5, 0.5, 0]], "relaxed_in": "r²SCAN", "before_relaxation": {"source": "a calculated one from the Alexandria database", "space_group": "P4/mmm", "cell": {"a": 5.108, "c": 7.118}, "sites": [["Ti", "1a", 0, 0, 0], ["Ni", "1b", 0, 0, 0.5], ["Ni", "1d", 0.5, 0.5, 0.5], ["Ni", "2e", 0, 0.5, 0.5], ["Ni", "2f", 0, 0.5, 0], ["Ni", "8r", 0.2464, 0.2464, 0.26], ["Sb", "1c", 0.5, 0.5, 0]]}}, "notes_on_the_results": {"notes": ["Another state ties with parallel spins, which are shown by convention.", "The relaxed crystal is itself among the listed phases, one from Alexandria.", "The magnetic order is undecided, since the lowest states are too close to rank with confidence."]}, "run_times": {"relaxation_and_ground_state": ["The learned potential PET-OMat, first guess at the structure, which DFT may not use (16 atoms): 7 s on 4 vCPUs (AMD EPYC).", "r²SCAN single point, 10 runs (16 atoms): from 33 s (256 k-points, light settings) to 72 s (256 k-points, spin-polarised, light settings) on 4 vCPUs (Intel Xeon), summing to 7.0 min.", "r²SCAN single point, 6 runs: from 28 s (16 atoms, 256 k-points, spin-polarised, light settings) to 3.9 min (32 atoms, 588 k-points, spin-polarised) on 16 vCPUs (Intel Xeon), summing to 8.9 min.", "r²SCAN relaxation, 3 runs: from 16 s (16 atoms, 216 k-points, 6 steps) to 6.3 min (32 atoms, 588 k-points, spin-polarised, 4 steps) on 16 vCPUs (Intel Xeon), summing to 7.1 min.", "r²SCAN single point with band energies (16 atoms, 1,176 k-points, bands at 138 k-points, spin-polarised): 80 s on 16 vCPUs (Intel Xeon).", "r²SCAN single point with density of states (16 atoms, 108 k-points, 864-point k-mesh for the density of states, spin-polarised): 35 s on 16 vCPUs (Intel Xeon).", "r²SCAN+SOC single point with density of states (16 atoms, 108 k-points, 864-point k-mesh for the density of states): 70 s on 16 vCPUs (Intel Xeon).", "Together these used 5.6 vCPU-hours."]}}